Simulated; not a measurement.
{"formula": "AgGe2SbTe4", "space_group": "Fmm2", "property": "optical response and colour of a metal", "method": {"name": "r²SCAN+rVV10", "program": "dft", "known_error": "In our tests on 21 metals, its reflectance near 633 nm missed the measured one by 4 percentage points in the median, but by 19 to 28 in copper, TiN and AuAl₂, and in an earlier test by 38 in VN."}, "notes": ["The spectrum is that of independent particles, without local fields or spin–orbit coupling. The free electrons' damping isn't calculated, but taken as 0.1 eV. The transitions between bands are smeared by 0.1 eV, and their lifetimes, which would smooth peaks and dips, are left out.", "A reflectance is a flat surface's at normal incidence, and the colour is that of its mirror reflection in daylight. They and ε are means over polarisations. The film is free-standing and has that mean ε, and the sunlight is AM1.5G. The sphere is far smaller than the wavelength, and a value for a range is a mean over photon energy.", "The remaining notes are on the crystal's structure and ground state.", "r²SCAN+rVV10 puts Cu's and Ag's filled d levels too high, so such a compound's gap is typically 0.6 to 1.1 eV too narrow, and can close."], "caution": "Some of these results are doubtful; see the notes after them.", "structure": {"cell": {"a": 8.433, "b": 12.033, "c": 8.742}, "sites": [["Ag", "4a", 0, 0, 0], ["Ge", "8b", 0.25, 0.25, 0.2328], ["Sb", "4a", 0, 0, 0.4901], ["Te", "8c", 0, 0.2452, 0.9448], ["Te", "8d", 0.2439, 0, 0.715]], "relaxed_in": "r²SCAN+rVV10", "starting_structure": "a calculated one from the Alexandria database"}, "values": {"unscreened_plasma_energy_of_free_electrons_eV": null, "polarisation_of_plasmon_and_onset": "none, as they are those of the mean ε", "lowest_plasmon_eV": null, "interband_onset_eV": null, "reflectance_percent": {"450 nm": 67, "550 nm": 69, "633 nm": 68, "650 nm": 68}, "permittivity_at_633_nm": {"ε1": -7.7, "ε2": 51}, "interband_ε2": {"0.5 eV": 15, "0.75 eV": 24, "1 eV": 25, "1.25 eV": 42, "1.5 eV": 66, "2 eV": 48, "3 eV": 16, "5 eV": 5.0}, "plasmonic_quality_−ε1/ε2_at_633_nm": 0.15, "colour_CIELAB": {"L*": 87, "a*": -1, "b*": 1, "C*": 2}, "sunlight_absorbed_by_an_opaque_piece_percent": 35, "daylight_through_a_10_nm_film_percent": 11, "width_of_hyperbolic_range_eV": 0.0, "absorption_of_a_small_sphere_in_water_um2_per_um3": {"400 to 700 nm": 8.9, "700 to 1350 nm": 1.8}, "mean_interband_ε2_from_800_to_2500_nm": 35}, "ground_state": {"method": "r²SCAN+rVV10", "program": "dft", "energy_above_hull_meV_per_atom": 40, "magnetic_order": "none"}, "notes_on_the_results": {"notes": ["In this method it is a semimetal, whose few free carriers depend on how the Fermi level is smeared. Their plasma energy comes out about 0.2 eV, which is too rough to count as a value, and the plasmon gets none either.", "Up to 8 eV, the mean ε₂ of the transitions between bands has a local peak of 67 at 1.5 eV. It is already over 1 at 0.3 eV, the lowest energy that is looked at, so no onset is given.", "At 633 nm, by axis, ε is −0.07 + 43i along a, −27 + 70i along b and 3.9 + 40i along c. Depending on the polarisation, it reflects 65% along a, 77% along b and 63% along c, a contrast of 14 points.", "The absorption of a small sphere of it in water has no strong, clear peak between 0.5 and 5 eV, but rises to 109 μm² per μm³ by 5 eV. The sphere's plasmon needs ε₁ near −3.5 and a small ε₂.", "From 1.71 eV to 2.19 eV, ε₁ is negative for one polarisation and positive for another. But to count as hyperbolic it has to be larger in size than ε₂ in both, and no such range is 0.05 eV wide. Within that stretch it comes nearest at 1.88 eV, where ε is 4.4 + 45i along a, −15 + 75i along b and 9.1 + 43i along c."]}, "run_times": {"this_property": ["r²SCAN+rVV10 single point with independent-particle optics (8 atoms, 245 k-points, 124 bands, k·p interpolation between the k-points): 3.0 min on 4 vCPUs (AMD EPYC)."]}}